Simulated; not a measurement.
{"material": "amorphous SiO₂/largely crystalline HfO₂ with an oxide layer of 75% Ce and 25% Sc", "family": "dipole layers between amorphous silica and largely crystalline hafnia", "design": {"dopant": "Ce", "codopant": "Sc", "share": 25}, "added_cations_1e14_per_cm2": {"Ce": 5.44, "Sc": 1.81}, "method": "Learned potentials made this structure. NEP89 quenched the two films, and PET-MAD relaxed them, and then, with every mass set to 25 u, melted the middle of the stack at 5000 K, held it at 3200 K for 4.5 ps, cooled it to 1400 K in 9 ps and then to 100 K, and relaxed it. r²SCAN at 500 eV (PAW, Γ point, dipole correction) then relaxed it for up to 12 steps, towards 0.12 eV/Å. Atoms tagged 0 stayed where the potentials put them, and those tagged 2 moved as one body. The undoped stacks' and crystalline oxides' values were calculated beforehand in the DFT code, with the same PAW files. A threshold shift is the vacuum step of a blank, which is the same stack with a layer of HfO₂, less this stack's.", "check_against_measurements": "This method missed its check: for six elements, differences between mean shifts were 0.32 V off, where 0.25 was allowed and predicting no change gives 0.44. That supports a large change's direction, and not its size. The other quantities are unchecked. No measured shift was compared for Ce. Measured with Sc alone, in other stacks: −0.05 V for a whole film of its oxide, with fixed charge taken out (Adachi et al., ECS Transactions 11(4), 157, 2007).", "limits": "There is no silicon channel, gate metal or fixed charge, and the layer was put at the interface by hand. The potentials have no explicit long-range electrostatics. PET-MAD's energies favour large dipoles more than r²SCAN's do, so it probably exaggerates differences between layers. The slab's free faces can set its gap. The melt's height is fixed by an assumed volume for each oxide, which the added thickness mostly repeats.", "note": "This is one small glass. Its step scatters from glass to glass by 0.6 to 1.2 V, depending on the layer, so only the mean of many is a prediction. A state's shares are as the DFT code divides it among the atoms, and another division would give other shares.", "zero_of_the_shifts": "The blank only adds HfO₂ to HfO₂, which should shift nothing, yet its vacuum step lies 0.26 ± 0.05 V from that of the stack with no layer, for an unknown cause. So the zero of these shifts is unsure by about that much, and those from the blank were mostly more negative than the measured ones.", "threshold_shift_of_all_cells_V": {"mean": -0.376, "standard_error": 0.057, "cells": 125, "mean_from_the_stack_with_no_layer": -0.111}, "r2SCAN": {"vacuum_step_hafnia_less_silica_eV": -1.692, "slab_gap_eV": 1.836, "highest_filled_state_shares": {"O": 0.93, "Si": 0.0, "Hf": 0.04, "Ce": 0.02, "Sc": 0.0}, "lowest_empty_state_shares": {"O": 0.04, "Si": 0.0, "Hf": 0.0, "Ce": 0.96, "Sc": 0.0}, "threshold_shift_V": -0.166, "largest_force_left_eV_per_angstrom": 0.089, "dopants": {"Ce": {"effective_coordination_number": 4.72, "oxygen_bond_angstrom": 2.204, "share_of_its_oxygens_on_Si": 0.43, "share_of_its_oxygens_on_Hf": 0.48}, "Sc": {"effective_coordination_number": 5.09, "oxygen_bond_angstrom": 2.073, "share_of_its_oxygens_on_Si": 0.45, "share_of_its_oxygens_on_Hf": 0.45}}, "Si_O_Si_bridges": 41, "oxygens_on_one_Si": 14, "O_O_bonds": 0}, "structure_from_the_learned_potentials": {"cell_angstrom": [10.5, 10.5, 29.0], "elements": "O O Si O Si O O O O O Si Si O O O O O O O Si O O Si O O O O O Si O O O O Si O Si O Si O O Si O O O Si O O O Si O Si Si Si Si Si O O O O O O O O O Si Si Si Si O Si O Si Hf O O O Hf Hf O O O O O O Hf Hf O O O O O O O O O O O O O O O Hf Hf O O Hf Hf O O Hf Hf O O O Hf O O Hf Hf Hf O Hf O O O O O Hf O O Hf Hf O Hf O O O O Hf Hf O O Hf Hf O Ce Ce O O Ce O O O O O O O O O O O Sc Ce Sc O Ce Ce", "tags": "00010011011110000011101100110101000001010110010010111111110011111000000011221221212122212111122122222211211112222122112211212112221121111212111211111111111111111111111", "positions_angstrom": [[3.497, 2.172, 6.104], [4.709, 10.22, 8.431], [0.591, 2.062, 8.466], [7.479, 2.622, 9.062], [2.102, 1.363, 6.114], [1.678, 7.81, 5.006], [0.715, 1.868, 10.052], [4.355, 4.867, 12.734], [9.574, 1.588, 8.122], [8.825, 0.598, 10.327], [6.072, 3.4, 9.047], [6.526, 7.953, 10.563], [5.494, 3.934, 10.438], [1.025, 2.388, 5.448], [9.637, 4.157, 6.197], [4.038, 8.484, 5.658], [7.383, 0.137, 8.073], [5.687, 0.768, 6.264], [9.484, 8.889, 12.885], [4.108, 4.322, 11.232], [5.639, 9.276, 10.58], [10.448, 8.305, 8.739], [4.883, 0.073, 10.033], [5.303, 6.894, 10.338], [1.365, 6.654, 7.386], [8.922, 6.267, 7.817], [7.732, 7.901, 9.458], [2.434, 7.728, 9.676], [2.509, 8.99, 5.764], [9.034, 5.442, 12.979], [2.26, 10.498, 5.239], [3.529, 0.367, 10.889], [4.19, 7.248, 8.035], [8.236, 1.189, 8.941], [9.948, 6.637, 5.471], [6.011, 10.142, 7.405], [7.526, 5.428, 5.777], [3.853, 6.798, 9.566], [5.747, 3.474, 6.179], [7.24, 7.935, 12.01], [4.978, 2.168, 6.718], [10.353, 4.037, 11.448], [3.244, 2.955, 11.351], [4.911, 2.234, 8.361], [9.001, 5.64, 6.326], [4.639, 8.346, 15.755], [5.216, 6.1, 6.139], [1.629, 1.094, 7.662], [10.138, 5.582, 11.73], [0.963, 3.523, 7.826], [7.882, 9.15, 12.924], [9.19, 7.232, 9.094], [6.398, 1.398, 12.121], [3.438, 1.526, 12.111], [9.911, 8.871, 16.857], [3.363, 5.368, 10.174], [7.205, 0.082, 12.65], [0.865, 6.462, 12.353], [6.573, 4.87, 8.232], [2.074, 9.091, 7.317], [7.32, 2.67, 12.327], [5.968, 1.196, 10.532], [10.075, 1.384, 12.456], [2.275, 1.219, 13.171], [10.331, 0.84, 10.957], [6.244, 4.941, 6.624], [4.938, 7.596, 6.666], [1.471, 7.997, 8.312], [6.199, 8.6, 6.939], [1.042, 6.544, 5.788], [1.518, 5.007, 5.504], [0.704, 3.779, 6.223], [9.976, 8.905, 19.994], [8.096, 5.082, 20.252], [6.397, 6.451, 22.179], [9.897, 3.928, 21.989], [9.906, 3.782, 19.834], [8.146, 5.336, 22.471], [8.142, 9.215, 23.925], [8.334, 7.714, 19.707], [6.396, 3.927, 21.987], [9.959, 5.295, 18.418], [2.896, 6.451, 22.18], [4.622, 10.237, 20.302], [4.646, 5.337, 22.471], [1.145, 0.088, 22.457], [8.149, 6.776, 23.991], [6.477, 4.824, 18.224], [9.895, 1.208, 22.171], [9.501, 2.662, 14.755], [1.156, 5.067, 20.369], [6.468, 10.081, 18.503], [7.805, 0.854, 16.615], [4.644, 9.216, 23.929], [4.646, 6.775, 23.994], [4.686, 5.02, 20.193], [6.393, 9.179, 21.975], [4.644, 3.962, 23.94], [9.896, 6.454, 22.169], [4.644, 1.52, 23.986], [9.896, 9.182, 21.973], [6.397, 7.926, 23.561], [4.619, 6.082, 18.257], [2.931, 2.15, 18.361], [2.896, 9.177, 21.975], [6.39, 3.633, 19.881], [5.175, 4.92, 14.596], [1.091, 2.59, 19.977], [6.284, 7.413, 18.126], [1.145, 5.336, 22.47], [9.896, 7.924, 23.556], [1.147, 3.962, 23.942], [1.145, 1.52, 23.988], [4.65, 0.245, 16.696], [2.896, 7.925, 23.562], [2.895, 1.203, 22.169], [4.7, 7.659, 20.106], [4.621, 1.009, 18.666], [9.896, 2.67, 23.569], [6.396, 2.669, 23.567], [4.653, 2.5, 20.139], [1.179, 1.11, 18.534], [8.145, 3.962, 23.943], [3.108, 7.528, 18.136], [2.894, 3.927, 21.986], [1.141, 7.777, 19.949], [8.336, 5.288, 16.311], [4.644, 0.087, 22.455], [1.141, 6.775, 23.991], [6.395, 1.203, 22.173], [8.127, 1.007, 18.723], [2.897, 3.65, 19.862], [8.145, 1.52, 23.989], [3.02, 8.735, 19.894], [0.974, 10.405, 20.275], [9.812, 2.188, 18.198], [9.83, 9.929, 18.183], [1.144, 9.215, 23.928], [8.042, 6.155, 18.27], [8.146, 0.09, 22.456], [4.492, 5.525, 16.313], [2.808, 10.124, 18.462], [6.436, 8.648, 19.879], [2.896, 2.669, 23.565], [4.924, 1.496, 12.842], [7.922, 2.995, 16.201], [0.532, 0.795, 14.532], [9.875, 9.731, 15.516], [8.246, 10.247, 20.352], [6.354, 9.491, 16.279], [0.658, 9.956, 10.952], [6.553, 6.214, 14.312], [1.823, 9.205, 14.25], [7.425, 8.77, 14.448], [0.715, 7.937, 17.09], [1.452, 0.675, 16.462], [8.591, 7.89, 16.895], [2.809, 4.963, 18.36], [6.266, 3.359, 15.071], [8.187, 2.541, 20.11], [6.406, 2.151, 18.362], [1.297, 6.276, 18.565], [8.457, 6.693, 14.692], [9.129, 3.203, 12.789], [9.638, 6.427, 10.42], [2.858, 9.169, 16.332], [1.198, 8.53, 12.324]]}, "structure_after_r2SCAN": {"cell_angstrom": [10.5, 10.5, 29.0], "elements": "O O Si O Si O O O O O Si Si O O O O O O O Si O O Si O O O O O Si O O O O Si O Si O Si O O Si O O O Si O O O Si O Si Si Si Si Si O O O O O O O O O Si Si Si Si O Si O Si Hf O O O Hf Hf O O O O O O Hf Hf O O O O O O O O O O O O O O O Hf Hf O O Hf Hf O O Hf Hf O O O Hf O O Hf Hf Hf O Hf O O O O O Hf O O Hf Hf O Hf O O O O Hf Hf O O Hf Hf O Ce Ce O O Ce O O O O O O O O O O O Sc Ce Sc O Ce Ce", "tags": "00010011011110000011101100110101000001010110010010111111110011111000000011221221212122212111122122222211211112222122112211212112221121111212111211111111111111111111111", "positions_angstrom": [[3.497, 2.172, 6.104], [4.709, 10.22, 8.431], [0.591, 2.062, 8.466], [7.48, 2.62, 9.086], [2.102, 1.363, 6.114], [1.678, 7.81, 5.006], [0.74, 1.834, 10.042], [4.286, 4.921, 12.65], [9.574, 1.588, 8.122], [8.839, 0.564, 10.309], [6.072, 3.398, 9.034], [6.496, 7.898, 10.519], [5.49, 3.903, 10.434], [1.025, 2.388, 5.448], [9.637, 4.157, 6.197], [4.038, 8.484, 5.658], [7.383, 0.137, 8.073], [5.687, 0.768, 6.264], [9.492, 8.793, 12.73], [4.083, 4.299, 11.173], [5.575, 9.199, 10.57], [10.448, 8.305, 8.739], [4.878, 0.03, 10.028], [5.286, 6.822, 10.312], [1.365, 6.654, 7.386], [8.922, 6.267, 7.817], [7.719, 7.893, 9.432], [2.428, 7.698, 9.673], [2.509, 8.99, 5.764], [9.04, 5.356, 12.861], [2.26, 10.498, 5.239], [3.527, 0.348, 10.866], [4.19, 7.248, 8.035], [8.236, 1.189, 8.941], [9.948, 6.637, 5.471], [6.011, 10.142, 7.405], [7.526, 5.428, 5.777], [3.838, 6.756, 9.536], [5.747, 3.474, 6.179], [7.207, 7.866, 11.963], [4.978, 2.168, 6.718], [10.351, 3.995, 11.288], [3.243, 2.926, 11.339], [4.911, 2.234, 8.361], [9.001, 5.64, 6.326], [4.69, 8.374, 15.475], [5.216, 6.1, 6.139], [1.629, 1.094, 7.662], [10.164, 5.526, 11.64], [0.963, 3.523, 7.826], [7.894, 9.065, 12.842], [9.187, 7.244, 9.075], [6.406, 1.329, 12.1], [3.449, 1.494, 12.08], [9.973, 8.818, 16.681], [3.338, 5.308, 10.082], [7.215, 0.008, 12.637], [0.889, 6.351, 12.343], [6.573, 4.87, 8.232], [2.074, 9.091, 7.317], [7.317, 2.605, 12.324], [6.001, 1.115, 10.514], [10.092, 1.333, 12.405], [2.297, 1.202, 13.151], [10.356, 0.786, 10.909], [6.244, 4.941, 6.624], [4.938, 7.596, 6.666], [1.471, 7.997, 8.312], [6.199, 8.6, 6.939], [1.042, 6.544, 5.788], [1.518, 5.007, 5.504], [0.704, 3.779, 6.223], [10.022, 8.859, 19.824], [8.151, 5.045, 20.07], [6.454, 6.399, 22.001], [9.954, 3.876, 21.811], [9.966, 3.74, 19.657], [8.203, 5.284, 22.293], [8.199, 9.163, 23.746], [8.37, 7.686, 19.55], [6.454, 3.875, 21.809], [10.005, 5.269, 18.246], [2.953, 6.398, 22.002], [4.68, 10.182, 20.117], [4.703, 5.285, 22.293], [1.202, 0.036, 22.278], [8.206, 6.724, 23.813], [6.495, 4.824, 18.075], [9.952, 1.156, 21.993], [9.508, 2.677, 14.633], [1.212, 5.024, 20.179], [6.531, 10.076, 18.355], [7.857, 0.8, 16.434], [4.701, 9.164, 23.75], [4.703, 6.723, 23.816], [4.729, 4.979, 20.041], [6.45, 9.127, 21.797], [4.701, 3.91, 23.762], [9.953, 6.401, 21.991], [4.701, 1.468, 23.807], [9.953, 9.13, 21.795], [6.454, 7.874, 23.383], [4.665, 6.075, 18.127], [2.983, 2.126, 18.192], [2.953, 9.125, 21.796], [6.434, 3.599, 19.709], [5.156, 4.933, 14.478], [1.146, 2.549, 19.819], [6.33, 7.424, 17.93], [1.202, 5.284, 22.292], [9.953, 7.872, 23.378], [1.204, 3.91, 23.764], [1.202, 1.468, 23.809], [4.706, 0.197, 16.548], [2.953, 7.873, 23.384], [2.952, 1.151, 21.991], [4.745, 7.614, 19.926], [4.675, 0.978, 18.489], [9.953, 2.617, 23.391], [6.452, 2.617, 23.389], [4.717, 2.456, 19.961], [1.242, 1.075, 18.388], [8.202, 3.91, 23.765], [3.166, 7.528, 17.949], [2.951, 3.874, 21.808], [1.182, 7.734, 19.752], [8.354, 5.213, 16.188], [4.701, 0.035, 22.277], [1.198, 6.723, 23.813], [6.452, 1.151, 21.995], [8.185, 0.978, 18.56], [2.951, 3.616, 19.69], [8.202, 1.468, 23.811], [3.057, 8.704, 19.716], [1.032, 10.349, 20.102], [9.865, 2.15, 18.038], [9.884, 9.868, 18.001], [1.201, 9.163, 23.749], [8.085, 6.121, 18.133], [8.202, 0.038, 22.278], [4.492, 5.59, 16.165], [2.854, 10.103, 18.295], [6.473, 8.628, 19.716], [2.953, 2.617, 23.387], [4.932, 1.434, 12.812], [7.85, 2.94, 16.042], [0.524, 0.839, 14.457], [9.922, 9.65, 15.329], [8.318, 10.219, 20.176], [6.406, 9.417, 16.157], [0.704, 9.923, 10.907], [6.623, 6.12, 14.187], [1.832, 9.16, 14.13], [7.508, 8.654, 14.371], [0.785, 7.89, 16.89], [1.492, 0.645, 16.33], [8.674, 7.811, 16.756], [2.875, 4.942, 18.196], [6.135, 3.319, 15.003], [8.232, 2.508, 19.933], [6.47, 2.139, 18.165], [1.344, 6.233, 18.377], [8.535, 6.607, 14.584], [9.145, 3.161, 12.664], [9.665, 6.454, 10.399], [2.904, 9.137, 16.156], [1.186, 8.434, 12.247]]}, "run_times": ["melt and quench of 2 cells with the learned potential PET-MAD, 64 runs (167 atoms): 2,553 to 7,236 s each on 4 vCPUs (AMD EPYC, Intel Xeon).", "r²SCAN relaxation, 128 runs (167 atoms): 514 to 8,829 s each on 16 vCPUs (AMD EPYC, Intel Xeon).", "HSE06 single point, 4 runs (167 atoms): 463 to 1,348 s each on 16 vCPUs (AMD EPYC, Intel Xeon)."]}